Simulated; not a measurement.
{"formula": "AlVO4", "space_group": "P-1", "property": "Seebeck coefficient against doping and temperature", "of": {"carriers": "electrons"}, "method": {"name": "Boltzmann equation at a constant relaxation time, on HSE06's bands with spin–orbit coupling, as our own script fitted them to its levels and r²SCAN's", "program": "The DFT code and BoltzTraP2 26.3.1", "known_error": "In our only tests with gaps over 1 eV in r²SCAN, on three oxides and TiCoSb, whose gaps reach 2.2 eV, it fell short of all 14 measured coefficients, typically by a third. Our checks add no k-points between the lines that a note describes, so a value can occasionally be off by several times what they show, above all where many bands cross near an edge, as in a supercell."}, "notes": ["Each mass is that of one parabolic band with as many electrons and the same conductivity or Seebeck coefficient.", "The values without an axis are for grains of all orientations side by side. In so low a symmetry the axes are the conductivity's principal ones, which are found anew at each doping and temperature.", "While one sign of carrier conducts, the coefficient depends on how the relaxation time changes with energy, and not on its length. The second set of values has scattering in proportion to the density of states, which in doped crystals missed measurements by more, nearly always falling short, and sometimes had the wrong sign.", "Doping only moves the Fermi level in the static crystal's bands, which is crude at 10²¹ per cm³. Phonon drag and polarons are left out, and whether the crystal can be so doped or so heated isn't calculated.", "The remaining notes are on the crystal's structure and ground state.", "In our tests on thirteen oxides of pentavalent V, the gap in r²SCAN was from 13% narrower than the measured one to 30% wider, and more often wider."], "caution": "Some of these results are doubtful; see the notes after them.", "values": {"net_doping_per_cm3": [1e+18, 1e+19, 1e+20, 1e+21], "seebeck_coefficient_microvolt_per_K": {"300 K": [-799, -601, -402, -206], "600 K": [-853, -655, -456, -258], "900 K": [-881, -682, -484, -285]}, "seebeck_coefficient_with_scattering_by_density_of_states_microvolt_per_K": {"300 K": [-802, -604, -406, -213], "600 K": [-858, -660, -461, -263], "900 K": [-885, -686, -488, -289]}, "seebeck_coefficient_by_axis_microvolt_per_K": {"best conducting": {"300 K": [-808, -610, -412, -215], "600 K": [-850, -651, -453, -253], "900 K": [-871, -672, -474, -274]}, "second": {"300 K": [-772, -574, -376, -191], "600 K": [-866, -668, -469, -272], "900 K": [-894, -696, -497, -299]}, "third": {"300 K": [-806, -608, -408, -194], "600 K": [-846, -648, -450, -254], "900 K": [-894, -696, -498, -302]}}, "conductivity_over_relaxation_time_1e18_per_ohm_m_s": {"300 K": [0.00098, 0.0098, 0.097, 0.89], "600 K": [0.00067, 0.0067, 0.067, 0.64], "900 K": [0.00054, 0.0054, 0.054, 0.52]}, "conductivity_over_relaxation_time_by_axis_1e18_per_ohm_m_s": {"best conducting": {"300 K": [0.0017, 0.017, 0.16, 1.6], "600 K": [0.0012, 0.012, 0.12, 1.1], "900 K": [0.00091, 0.0091, 0.09, 0.87]}, "second": {"300 K": [0.00072, 0.0072, 0.071, 0.62], "600 K": [0.00049, 0.0049, 0.049, 0.47], "900 K": [0.00042, 0.0042, 0.042, 0.41]}, "third": {"300 K": [0.00056, 0.0056, 0.055, 0.5], "600 K": [0.00036, 0.0036, 0.035, 0.33], "900 K": [0.00029, 0.0029, 0.029, 0.28]}}, "fermi_level_above_the_conduction_band_bottom_eV": {"300 K": [-0.2, -0.14, -0.08, -0.01], "600 K": [-0.44, -0.32, -0.2, -0.07], "900 K": [-0.68, -0.5, -0.33, -0.14]}, "conductivity_mass_in_electron_masses": {"300 K": [29, 29, 29, 32], "600 K": [42, 42, 42, 44], "900 K": [52, 52, 53, 54]}, "seebeck_mass_in_electron_masses": {"300 K": [11, 11, 11, 10], "600 K": [8.1, 8.1, 8.1, 7.8], "900 K": [6.7, 6.7, 6.7, 6.5]}, "highest_power_factor_over_relaxation_time_1e10_W_per_m_K2_s": {"300 K": 3.8, "600 K": 4.3, "900 K": 4.2}, "doping_at_that_power_factor_per_cm3": {"300 K": 1e+21, "600 K": 1e+21, "900 K": 1e+21}, "seebeck_coefficient_at_that_power_factor_microvolt_per_K": {"300 K": -206, "600 K": -258, "900 K": -285}, "gap_of_these_bands_eV": 4.72}, "structure": {"cell": {"a": 6.523, "b": 7.744, "c": 9.12, "alpha": 96.21, "beta": 107.21, "gamma": 101.43}, "sites": [["Al", "2i", 0.0372, 0.1926, 0.4924], ["Al", "2i", 0.2509, 0.8003, 0.0918], ["Al", "2i", 0.4609, 0.383, 0.7101], ["V", "2i", 0.0029, 0.4963, 0.7552], ["V", "2i", 0.196, 0.1002, 0.8438], ["V", "2i", 0.4831, 0.1997, 0.3751], ["O", "2i", 0.0426, 0.2007, 0.9255], ["O", "2i", 0.0492, 0.0233, 0.6427], ["O", "2i", 0.0492, 0.349, 0.3522], ["O", "2i", 0.1553, 0.3684, 0.6741], ["O", "2i", 0.1594, 0.5976, 0.9319], ["O", "2i", 0.2486, 0.6353, 0.2365], ["O", "2i", 0.2529, 0.7972, 0.5326], ["O", "2i", 0.2577, 0.935, 0.9342], ["O", "2i", 0.3546, 0.2267, 0.5239], ["O", "2i", 0.3582, 0.0093, 0.246], ["O", "2i", 0.4562, 0.2427, 0.8612], ["O", "2i", 0.4778, 0.3818, 0.2852]], "relaxed_in": "r²SCAN", "starting_structure": "a calculated one from the Materials Project"}, "ground_state": {"method": "r²SCAN", "program": "dft", "energy_above_hull_meV_per_atom": 0, "magnetic_order": "none"}, "notes_on_the_results": {"notes": ["The electrons are so heavy that they may hop rather than move in bands, which the calculation assumes.", "The bands are r²SCAN's, corrected by a fit to HSE06's own levels at 37 k-points. Near the edges the fit misses a point that is left out of it by about 2 meV, on average.", "The bands have a gap of 4.72 eV, against a gap of 3.50 eV in r²SCAN with spin–orbit coupling.", "Within 0.3 eV of their bottom, the conduction bands have minima at the zone-boundary point k = (0, 0.5, −0.5) (one valley), at the zone-boundary point k = (0, 0.5, −0.5) (one valley, 0.03 eV higher), at the zone-boundary point k = (0, 0.5, −0.5) (one valley, 0.09 eV higher), at the zone-boundary point k = (0, 0.5, 0) (one valley, 0.16 eV higher) and further off at other points. Here k is in the reciprocal axes of the conventional cell. Valleys with a barrier of under 15 meV between them count as one. Where two bands cross, the interpolation can make the crossing look like a valley.", "The sums count the calculated bands' states within 1.2 eV of the band edges, with BoltzTraP2's limit on the Fermi function's argument (fd._FD_XMAX) set to 60. For the second set, our script finds the mean squared velocity at each energy in bins of 0.005 meV, on up to eight randomly shifted k-meshes.", "BoltzTraP2 interpolated the bands from 740 k-points that symmetry leaves distinct, and misses further points near the edges by about 1 meV. The crystal's lattice planes lie up to 8.6 Å apart, so each k-point near a band edge was put on a line of 16 across the zone, at right angles to those planes. As a check, the sums were repeated with lines of half as many, and with a Fourier series that is smoother from one line to the next, each time with other random shifts. That changes the given tables of Seebeck coefficients and conductivities by 2% or less, with a coefficient's size taken as at least 86 μV/K and at most 500.", "The highest power factor is sought among the dopings of 10¹⁷ to 10²¹ per cm³ that give the coefficient the carriers' own sign, and leave the Fermi level within 0.5 eV of the gap. At 300, 600 and 900 K it is still rising at one of those limits."]}, "run_times": {"this_property": ["r²SCAN+SOC single point with band energies, 16 runs (36 atoms, 24 k-points): from 23 s (bands at 7 k-points) to 3.0 min (bands at 59 k-points) on 16 vCPUs, summing to 26 min.", "Gaussian-process model of a hybrid's correction to the bands, 3 runs: 2 s each on 4 vCPUs, summing to 6 s.", "HSE06+SOC single point with band energies, 5 runs (36 atoms, 12 k-points, bands at 6 k-points, light settings): 2.0 to 2.7 min each on 32 vCPUs (AMD EPYC), summing to 12 min.", "BoltzTraP2, band interpolation and Boltzmann transport, 3 runs (36 atoms, 31 bands): from 29 s (372 irreducible k-points) to 37 s (740 irreducible k-points) on 4 vCPUs (AMD EPYC), summing to 97 s.", "BoltzTraP2, band interpolation and search for valleys (36 atoms, 31 bands, 96 irreducible k-points): 3 s on 4 vCPUs (AMD EPYC).", "Together these used 14 vCPU-hours."]}}